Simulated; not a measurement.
{"property": "adsorption energy", "adsorbate": "N", "adsorbate_name": "nitrogen atom", "adsorbate_formula": "N", "surface": "bare TiC(100)", "series": ["Adsorption of single atoms on bare TiC(100), changing the element", "Adsorption of NHx on bare TiC(100), changing the number of H", "Adsorption of N on the bare (100) faces of cubic nitrides and carbides, changing the compound"], "definition": "The energy of the slab with one adsorbate, less those of the relaxed clean slab and the free adsorbate, so that a negative one means binding. It has no zero-point, thermal or spin–orbit term.", "method": "Plane-wave PAW DFT, with a dipole correction and Gaussian smearing of 0.2 eV, extrapolated to none. r²SCAN+rVV10 relaxed the slabs at a cutoff of 570 eV with a shifted 2×2 mesh, and their energies are single points with a Γ-centred 3×3 mesh. rev-vdW-DF2, vdW-DF2 and RPBE each relaxed the lowest structure and its references again, with no search of its own (so a looser form may be lower in it) and with the slab scaled to its own lattice, at 510 eV (570 for vdW-DF2). The free adsorbate is in a box, at Γ with 0.01 eV of smearing. The DFT code's cutoffs are the middle of a smooth edge, and its single points have its search for lower electronic states. The slab's runs have no spin, and that with the adsorbate was tested for a magnetic state.", "slab": "The slab was cut from the bulk crystal, with 4 atomic layers. The lowest 2 are held at the bulk's places. Its cell has 52 Ti and 52 C, and one adsorbate on one side, which is 0.82 per nm².", "search": "The learned potential PET-MAD with D3 and another learned potential proposed poses from 128 starts and 8 further moves. DFT took a few steps in 6 trials, and went on to relax 3. The search didn't look for reactions with the surface or for sites beneath it, which may lie lower. Starts were put in contact, so a barrier may lie between the gas and a structure here.", "known_errors": "Against 5 measured energies of small molecules on RuO₂, IrO₂ and TiN, r²SCAN+rVV10 failed our check. It missed them by 0.47 eV on average (41% of their mean), mostly binding too strongly. The other methods' errors in the energies were 31% in rev-vdW-DF2, 17% in vdW-DF2 and 36% in RPBE. Against the RPA on its own structures, on Cu, Ru, Mo and TiN, r²SCAN+rVV10 bound molecules more strongly by 0.42 eV on average (44%, in 38 cases), and atoms and radicals by 0.45 eV (12%, in 17). rev-vdW-DF2 did so by 21% and 13%. In 70 random cases, two searches that were at least as thorough as this one differed by over 0.05 eV in five (by up to 1.2 eV, or about 50%), and in a sixth only one of them found a minimum with the molecule whole. So a lower structure is missed in a few per cent or more. In 25 cases, 1.3 to 2 times the area moved the energy by 0.02 eV on average (1%), and 0.19 at most. On ten metallic faces two more held layers moved CO's and O's energies by 0.06 eV on average (2%), and by 0.13 at most.", "adsorption_energy_eV": {"r²SCAN+rVV10": -5.08, "rev-vdW-DF2": -5.42, "vdW-DF2": -5.62, "RPBE": -5.15}, "the_same_from_half_of_N2_eV": {"r²SCAN+rVV10": -0.29, "rev-vdW-DF2": -0.26, "vdW-DF2": -0.5, "RPBE": -0.09}, "in_r²SCAN+rVV10": {"geometry": {"about": "A bond here is a distance within 0.4 Å of the sum of two covalent radii, or 0.3 Å with H.", "binding": "It is bonded to 1 C and 1 Ti of the surface. Within the slab 1 Ti–C bond opened.", "bonds_to_the_surface": {"adsorbate N to surface C (which had bonds to 5 Ti)": {"ang": [1.21], "bond_index_ICOBI": [2.19]}, "adsorbate N to surface Ti (which had 5 C among its neighbours)": {"ang": [2.11], "bond_index_ICOBI": [0.41]}}, "height_of_its_lowest_N_over_the_outermost_C_and_Ti_ang": 1.38, "largest_move_in_the_slab_but_for_H_ang": {"C": 0.71}, "shortest_distance_to_its_periodic_images_ang": 11.02}, "parts_of_the_energy_eV": {"straining_the_slab": 1.94, "joining_the_two_in_those_shapes": -7.02}, "rVV10's_term_within_the_whole_eV": -0.07, "bader_charges_e": {"net_on_the_adsorbate's_atoms": -1.4, "at_its_closest_bonds_before_and_after": {"surface C (which had bonds to 5 Ti)": [-1.74, 0.15], "surface Ti (which had 5 C among its neighbours)": [1.78, 1.78]}}, "work_function_clean_and_covered_eV": [4.51, 4.58], "d_band_centre_of_the_clean_site_from_the_fermi_level_eV": {"Ti": 1.78}, "moments_muB": {"free_adsorbate": 3.0, "clean_slab": 0.0, "slab_with_the_adsorbate": 0.0, "of_which_on_the_adsorbate_by_hirshfeld": 0.0}, "vibrations": {"about": "Harmonic and unscaled. The slab is fixed but for atoms bonded to the adsorbate (unless 6.5 or more times as heavy as their partner), so some modes are partly the slab's. The zero-point change is with all of it fixed. The adsorbed list has only modes with over 12% of their kinetic energy on the adsorbate. Modes against the surface are rough, and those under 100 cm⁻¹ aren't listed.", "adsorbed_per_cm": [1739], "change_of_zero_point_energy_on_adsorption_eV": 0.11}, "other_relaxed_structures": [{"binding": "It is bonded to 1 C and 2 Ti of the surface, in a hollow with no atom of the next layer beneath it.", "closest_bonds": ["adsorbate N to surface C (which had bonds to 5 Ti), 1.25 Å", "adsorbate N to surface Ti (which had 5 C among its neighbours), 2.17 Å"], "energy_from_the_same_zero_eV": -4.98}, {"binding": "It is bonded to 1 C and 4 Ti of the surface. Within the slab 3 Ti–C bonds opened and 1 C–C bond formed.", "closest_bonds": ["adsorbate N to surface C (which had bonds to 5 Ti), 1.31 Å", "adsorbate N to surface Ti (which had 5 C among its neighbours), 2.32 Å"], "energy_from_the_same_zero_eV": -4.84}], "structure": {"about": "In Å, from the slab's nearest atom, with z along the outward normal.", "cell_ang": [[11.016, 0.0, 0.0], [0.0, 11.016, 0.0], [0.0, 0.0, 24.0]], "adsorbate": ["N -0.97 -0.21 0.70"], "nearest_atoms_of_the_slab": ["C 0.00 0.00 0.00", "Ti -2.52 -0.50 -0.70", "Ti 0.17 -2.27 -0.72", "Ti -0.71 2.17 -0.72", "C -1.98 -2.63 -0.67", "C -2.83 1.67 -0.67", "Ti 1.96 0.40 -0.76", "Ti -0.26 -0.05 -2.95", "C -2.37 -0.47 -2.81", "C 2.29 -1.75 -0.65", "C -4.51 -0.90 -0.63", "C 1.44 2.51 -0.65"]}}, "as_the_other_functionals_relaxed_it": {"rev-vdW-DF2": {"lattice_longer_by_percent": 0.0, "bond_from_its_N_to_C_ang": 1.22}, "vdW-DF2": {"lattice_longer_by_percent": 2.0, "binding": "It is bonded to 1 C and 1 Ti of the surface. Within the slab 2 Ti–C bonds opened.", "bond_from_its_N_to_C_ang": 1.2}, "RPBE": {"lattice_longer_by_percent": 0.9, "bond_from_its_N_to_C_ang": 1.22}}, "orbital_levels_from_the_vacuum_eV": {"about": "An empty level within 1.2 eV of the vacuum is left out.", "r²SCAN+rVV10": {"free_adsorbate": {"highest_filled": -8.85, "lowest_empty": -3.11}}}, "runs_below": "They are those on the slab with its adsorbate, and any that ran out of memory. The references' had like inputs, and are left out with their warnings. The first steps were stopped after six on purpose, which the DFT code can call a failure.", "run_times": ["relaxations with a learned potential, and not DFT (105 atoms): 7 s on one shared H100.", "search for poses with the learned potential PET-MAD-S 1.6.0 and D3 (105 atoms): 491 s on 16 vCPUs (AMD EPYC).", "r²SCAN+rVV10 first steps from several poses in the DFT code, 2 runs (105 atoms): 371 to 568 s each on 8 vCPUs (AMD EPYC, Intel Xeon).", "r²SCAN+rVV10 relaxation (105 atoms): 220 s on 8 vCPUs (AMD EPYC).", "r²SCAN+rVV10 forces at displaced structures, for vibrations, in the DFT code (105 atoms): 1,310 s on 8 vCPUs (Intel Xeon).", "r²SCAN+rVV10 single point (105 atoms): 1,764 s on 16 vCPUs (Intel Xeon).", "r²SCAN+rVV10 single point, 2 runs (105 atoms): 307 to 420 s each on 8 vCPUs (AMD EPYC).", "rev-vdW-DF2 relaxation (105 atoms): 147 s on 8 vCPUs (AMD EPYC).", "rev-vdW-DF2 single point (105 atoms): 148 s on 8 vCPUs (Intel Xeon).", "vdW-DF2 relaxation (105 atoms): 176 s on 8 vCPUs (AMD EPYC).", "vdW-DF2 single point (105 atoms): 137 s on 8 vCPUs (AMD EPYC).", "RPBE relaxation (105 atoms): 75 s on 8 vCPUs (AMD EPYC).", "RPBE single point (105 atoms): 154 s on 8 vCPUs (Intel Xeon).", "run in the DFT code that needed more memory: 390 s on 8 vCPUs (AMD EPYC)."]}